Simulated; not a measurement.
{"series": "The ions of YCl₃₋ₙ(OEt)ₙ, in the gas", "what_changes": "the number of Cl ligands that OEt replaces, n", "about": "These values are gathered from the members' own records, and the series may have further members that aren't given here. A pair of members is compared in the methods that have both. The methods disagree on it if two put it in opposite orders, each by more than any stated margin, and it's otherwise too close to tell if one is within that margin. Signs are counted likewise. A percentage is null where the mean size is within the margin. Agreement between methods doesn't show that they're right.", "quantities": [{"quantity": "the vertical ionisation energy, in eV", "methods_and_checks": ["Single points in PySCF, in a triple-zeta basis with diffuse functions (quadruple zeta for CCSD(T)), on ωB97X-D3(BJ) structures, with a shared spin–orbit shift and, unless the value is vertical, zero-point energy. A member may never have been made. The check that follows covers only the members that are marked as within it. On 24 measured vertical ionisation energies of transition metals' compounds (d⁰ and d¹⁰ halides and oxides, metallocenes and two carbonyls), ωB97M-V is off by a mean of 0.22 eV (2.3%), which passes the limit of 5% that was set beforehand, as do its trends."], "members": [{"member": "YCl3", "ωB97M-V": 11.57, "PBE0-D3(BJ)": 10.98, "r²SCAN-D4": 10.68, "B2GP-PLYP-D3(BJ)": 11.35, "CCSD(T)": 11.66}, {"member": "YCl2(OEt)", "ωB97M-V": 10.38, "PBE0-D3(BJ)": 9.98, "r²SCAN-D4": 9.63, "B2GP-PLYP-D3(BJ)": 10.52, "CCSD(T)": 10.58}, {"member": "Y(OEt)3", "ωB97M-V": 9.27, "PBE0-D3(BJ)": 8.57, "r²SCAN-D4": 8.1, "B2GP-PLYP-D3(BJ)": 9.39}], "agreement": {"margin": 0.05, "all methods": {"on_each_member's_sign": {"agree": 3, "disagree": 0}, "on_each_pair's_order": {"agree": 3, "disagree": 0}}, "PBE0-D3(BJ) against ωB97M-V": {"on_each_member's_sign": {"agree": 3, "disagree": 0}, "on_each_pair's_order": {"agree": 3, "disagree": 0}, "mean_difference": -0.563, "mean_absolute_difference_as_percent_of_the_mean_size": 5.4, "mean_absolute_difference_in_changes_between_members_as_percent_of_their_mean_size": 13.0}, "r²SCAN-D4 against ωB97M-V": {"on_each_member's_sign": {"agree": 3, "disagree": 0}, "on_each_pair's_order": {"agree": 3, "disagree": 0}, "mean_difference": -0.937, "mean_absolute_difference_as_percent_of_the_mean_size": 9.0, "mean_absolute_difference_in_changes_between_members_as_percent_of_their_mean_size": 18.3}, "B2GP-PLYP-D3(BJ) against ωB97M-V": {"on_each_member's_sign": {"agree": 3, "disagree": 0}, "on_each_pair's_order": {"agree": 3, "disagree": 0}, "mean_difference": 0.0133, "mean_absolute_difference_as_percent_of_the_mean_size": 1.5, "mean_absolute_difference_in_changes_between_members_as_percent_of_their_mean_size": 15.7}, "CCSD(T) against ωB97M-V": {"on_each_member's_sign": {"agree": 2, "disagree": 0}, "on_each_pair's_order": {"agree": 1, "disagree": 0}, "mean_difference": 0.145, "mean_absolute_difference_as_percent_of_the_mean_size": 1.3, "mean_absolute_difference_in_changes_between_members_as_percent_of_their_mean_size": 9.2}}}, {"quantity": "the adiabatic ionisation energy, in eV", "methods_and_checks": ["Single points in PySCF, in a triple-zeta basis with diffuse functions (quadruple zeta for CCSD(T)), on ωB97X-D3(BJ) structures, with a shared spin–orbit shift and, unless the value is vertical, zero-point energy. A member may never have been made. Each ion has the lowest form that any start reached. Other isomers weren't searched for, and may lie lower. The check that follows covers only the members that are marked as within it. On 23 measured adiabatic ionisation energies of transition metals' compounds (small oxides, carbonyls, Cp compounds and three monofluorides), ωB97M-V is off by a mean of 0.22 eV (2.9%), which passes the limit of 5% that was set beforehand, as do its trends."], "members": [{"member": "YCl3", "ωB97M-V": 10.6, "PBE0-D3(BJ)": 10.4, "r²SCAN-D4": 10.32, "B2GP-PLYP-D3(BJ)": 10.6, "CCSD(T)": 10.72}, {"member": "YCl2(OEt)", "ωB97M-V": 9.52, "PBE0-D3(BJ)": 9.33, "r²SCAN-D4": 9.19, "B2GP-PLYP-D3(BJ)": 9.67, "CCSD(T)": 9.75}, {"member": "Y(OEt)3", "ωB97M-V": 8.5, "PBE0-D3(BJ)": 8.29, "r²SCAN-D4": 8.1, "B2GP-PLYP-D3(BJ)": 8.59}], "agreement": {"margin": 0.05, "all methods": {"on_each_member's_sign": {"agree": 3, "disagree": 0}, "on_each_pair's_order": {"agree": 3, "disagree": 0}}, "PBE0-D3(BJ) against ωB97M-V": {"on_each_member's_sign": {"agree": 3, "disagree": 0}, "on_each_pair's_order": {"agree": 3, "disagree": 0}, "mean_difference": -0.2, "mean_absolute_difference_as_percent_of_the_mean_size": 2.1, "mean_absolute_difference_in_changes_between_members_as_percent_of_their_mean_size": 1.0}, "r²SCAN-D4 against ωB97M-V": {"on_each_member's_sign": {"agree": 3, "disagree": 0}, "on_each_pair's_order": {"agree": 3, "disagree": 0}, "mean_difference": -0.337, "mean_absolute_difference_as_percent_of_the_mean_size": 3.5, "mean_absolute_difference_in_changes_between_members_as_percent_of_their_mean_size": 5.7}, "B2GP-PLYP-D3(BJ) against ωB97M-V": {"on_each_member's_sign": {"agree": 3, "disagree": 0}, "on_each_pair's_order": {"agree": 3, "disagree": 0}, "mean_difference": 0.08, "mean_absolute_difference_as_percent_of_the_mean_size": 0.8, "mean_absolute_difference_in_changes_between_members_as_percent_of_their_mean_size": 7.1}, "CCSD(T) against ωB97M-V": {"on_each_member's_sign": {"agree": 2, "disagree": 0}, "on_each_pair's_order": {"agree": 1, "disagree": 0}, "mean_difference": 0.175, "mean_absolute_difference_as_percent_of_the_mean_size": 1.7, "mean_absolute_difference_in_changes_between_members_as_percent_of_their_mean_size": 10.2}}}, {"quantity": "the adiabatic electron affinity, in eV", "methods_and_checks": ["Single points in PySCF, in a triple-zeta basis with diffuse functions (quadruple zeta for CCSD(T)), on ωB97X-D3(BJ) structures, with a shared spin–orbit shift and, unless the value is vertical, zero-point energy. A member may never have been made. Each ion has the lowest form that any start reached. Other isomers weren't searched for, and may lie lower. The check that follows covers only the members that are marked as within it. On 36 measured adiabatic electron affinities of transition metals' compounds (mostly oxides and carbonyls, with only two halides), ωB97M-V is off by a mean of 0.20 eV (9.8%), which passes the limit of 12% that was set beforehand, as do its trends."], "members": [{"member": "YCl3", "ωB97M-V": 1.45, "PBE0-D3(BJ)": 1.54, "r²SCAN-D4": 1.59, "B2GP-PLYP-D3(BJ)": 1.52, "CCSD(T)": 1.55}, {"member": "YCl2(OEt)", "ωB97M-V": 1.0, "PBE0-D3(BJ)": 1.13, "r²SCAN-D4": 1.17, "B2GP-PLYP-D3(BJ)": 1.08, "CCSD(T)": 1.13}, {"member": "Y(OEt)3", "ωB97M-V": 0.36, "PBE0-D3(BJ)": 0.55, "r²SCAN-D4": 0.59, "B2GP-PLYP-D3(BJ)": 0.46}], "agreement": {"margin": 0.05, "all methods": {"on_each_member's_sign": {"agree": 3, "disagree": 0}, "on_each_pair's_order": {"agree": 3, "disagree": 0}}, "PBE0-D3(BJ) against ωB97M-V": {"on_each_member's_sign": {"agree": 3, "disagree": 0}, "on_each_pair's_order": {"agree": 3, "disagree": 0}, "mean_difference": 0.137, "mean_absolute_difference_as_percent_of_the_mean_size": 14.6, "mean_absolute_difference_in_changes_between_members_as_percent_of_their_mean_size": 9.2}, "r²SCAN-D4 against ωB97M-V": {"on_each_member's_sign": {"agree": 3, "disagree": 0}, "on_each_pair's_order": {"agree": 3, "disagree": 0}, "mean_difference": 0.18, "mean_absolute_difference_as_percent_of_the_mean_size": 19.2, "mean_absolute_difference_in_changes_between_members_as_percent_of_their_mean_size": 8.3}, "B2GP-PLYP-D3(BJ) against ωB97M-V": {"on_each_member's_sign": {"agree": 3, "disagree": 0}, "on_each_pair's_order": {"agree": 3, "disagree": 0}, "mean_difference": 0.0833, "mean_absolute_difference_as_percent_of_the_mean_size": 8.9, "mean_absolute_difference_in_changes_between_members_as_percent_of_their_mean_size": 2.8}, "CCSD(T) against ωB97M-V": {"on_each_member's_sign": {"agree": 2, "disagree": 0}, "on_each_pair's_order": {"agree": 1, "disagree": 0}, "mean_difference": 0.115, "mean_absolute_difference_as_percent_of_the_mean_size": 9.4, "mean_absolute_difference_in_changes_between_members_as_percent_of_their_mean_size": 6.7}}}, {"quantity": "the peak of the total cross section for ionisation by electrons, in Å²", "methods_and_checks": ["The binary-encounter-Bethe (BEB) model, on PySCF's Hartree–Fock orbitals with its threshold moved to DFT's ionisation energy, or on G₀W₀'s levels from ωB97X-D3(BJ). Both have core potentials beyond Ne. On 1 measured peak cross section of a transition metal's compound, BEB on Hartree–Fock's levels is off by 0.30 Å² (2.0%), but that is too few to judge."], "members": [{"member": "YCl3", "BEB on Hartree–Fock's levels": 13.1, "BEB on G₀W₀'s levels": 14.6}, {"member": "YCl2(OEt)", "BEB on Hartree–Fock's levels": 16.8, "BEB on G₀W₀'s levels": 18.9}, {"member": "Y(OEt)3", "BEB on Hartree–Fock's levels": 25.2, "BEB on G₀W₀'s levels": 28.5}], "agreement": {"BEB on G₀W₀'s levels against BEB on Hartree–Fock's levels": {"on_each_member's_sign": {"agree": 3, "disagree": 0}, "on_each_pair's_order": {"agree": 3, "disagree": 0}, "mean_difference": 2.3, "mean_absolute_difference_as_percent_of_the_mean_size": 12.5, "mean_absolute_difference_in_changes_between_members_as_percent_of_their_mean_size": 14.9}}}, {"quantity": "the mean static electronic polarisability, in Å³", "methods_and_checks": ["ωB97M-V without its VV10 term, in PySCF, with all electrons in x2c-TZVPPall and diffuse functions. The polarisability is the electronic part alone, from the dipole in small static fields. The check that follows covers only the members that are marked as within it. On 16 measured polarisabilities (of hydrides, halides, three metallocenes and OsO4), ωB97M-V is off by a mean of 0.31 Å³ (3.6%), which passes the limit of 6% that was set beforehand, as do its trends."], "members": [{"member": "YCl3", "ωB97M-V": 11.7}, {"member": "YCl2(OEt)", "ωB97M-V": 14.2}, {"member": "Y(OEt)3", "ωB97M-V": 19.3}]}]}